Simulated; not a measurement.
{"formula": "K3At2Cl", "space_group": "P-3m1", "property": "refractive index and optical absorption", "method": {"name": "r²SCAN with spin–orbit coupling, by independent particles, with the shift that would give HSE06's gap without the coupling, and without excitons, local fields or phonons", "program": "dft", "known_error": "In our tests it missed 15 measured gaps of compounds of Tl, Pb or Bi by 0.4 eV on average, mostly too low, and eight refractive indices were 4% too high."}, "notes": ["Each transition is smeared by 0.1 eV, which limits how well an onset is placed.", "The onsets rest on HSE06's gap, which is too narrow in such halides, and leave out excitons, which lower a real edge and so take back part of that error. In our tests on five, that gap lay from 1.5 eV under the measured edge of absorption to 0.3 above it.", "The remaining notes are on the crystal's structure and ground state.", "Nearly all the compounds of At from which the hull is built are copies of like elements' compounds, so a missing competing phase is likelier than usual.", "Spin–orbit coupling, left out unless a result names it, is strong in At. In our r²SCAN tests it raised four astatides' formation energies by 0.2 eV per At atom, lowered KAtF₄'s by as much, and narrowed the astatides' gaps by up to 0.9 eV.", "The gap in r²SCAN+rVV10 is typically 20 to 30% too narrow, by our tests.", "With spin–orbit coupling a gap in r²SCAN+rVV10 is usually too narrow, so it needn't be nearer the real one than the gap without."], "values": {"refractive_index_at_long_wavelengths": 1.78, "electronic_permittivity": 3.17, "refractive_index_at_589_nm": 1.84, "birefringence_at_long_wavelengths": 0.009, "birefringence_at_589_nm": 0.008, "abbe_number": 17, "onset_of_direct_absorption_at_1_per_μm_eV": 3.25, "onset_above_band_gap_eV": 0.12, "onset_of_direct_absorption_at_10_per_μm_eV": 4.8, "direct_absorption_at_589_nm_per_μm": 0, "efficiency_of_an_ideal_solar_cell_0.5_μm_thick_by_direct_absorption_percent": 2.5}, "structure": {"cell": {"a": 4.838, "c": 11.938}, "sites": [["K", "1a", 0, 0, 0], ["K", "2d", "1/3", "2/3", 0.3661], ["At", "2d", "1/3", "2/3", 0.8168], ["Cl", "1b", 0, 0, 0.5]], "relaxed_in": "r²SCAN+rVV10", "starting_structure": "a guess, made by putting other elements into another crystal's structure, with its cell estimated from like compounds, by learned potentials and a fit to DFT's volumes"}, "ground_state": {"method": "r²SCAN+rVV10", "program": "dft", "energy_above_hull_meV_per_atom": 22, "magnetic_order": "none"}, "notes_on_the_results": {"notes": ["Every transition is moved up by 0.32 eV, which without the coupling would make the least direct gap 3.98 eV, as in HSE06. The coupling narrows r²SCAN's least direct gap by 0.86 eV, to 2.80 eV, which the shift makes 3.13 eV. It narrows r²SCAN's band gap by 0.86 eV, and the same change turns the 3.98 eV in HSE06 into 3.13 eV.", "Some polarisation reaches 1 per μm at 3.18 eV, and at 3.56 eV all of them do, a spread of 0.38 eV. By axis, it is first reached at 3.18 eV across c and 3.56 eV along c.", "Up to 10 eV, the mean ε₂, smoothed by 0.1 eV, has peaks of 4.5 at 6.2 eV and 4.1 at 8.0 eV.", "Sunlight (AM1.5G) offers 1.3 mA/cm² above the band gap of 3.13 eV, of which a film 500 nm thick on a mirror, with no reflection at its front, absorbs 1.0. With only the radiative loss of a perfect absorber with that gap, a film's efficiency would be 2.5%.", "Without the coupling, by the same functional and shift, absorption would reach 1 per μm at 4.02 eV, which is 0.04 eV above its band gap of 3.98 eV; the spread between polarisations would be 0.49 eV; the index at 589 nm would be 1.80; the Abbe number would be 23.2; a film's efficiency would be 0.0%."]}, "run_times": {"this_property": ["r²SCAN single point, 2 runs (6 atoms): 5 s (50 k-points) and 20 s (243 k-points) on 4 vCPUs (Intel Xeon).", "r²SCAN single point with band energies, 2 runs (6 atoms, 50 k-points): 9 s (bands at 3 k-points) and 20 s (bands at 51 k-points) on 4 vCPUs (Intel Xeon).", "HSE06 single point with band energies (6 atoms, 36 k-points, bands at 2 k-points): 16 s on 16 vCPUs (Intel Xeon).", "r²SCAN+SOC single point with band energies (6 atoms, 50 k-points, with a search for the band edges over many further k-points): 36 s on 16 vCPUs (Intel Xeon).", "r²SCAN+SOC single point with independent-particle optics (6 atoms, 72 k-points, 4,608-point k-mesh for the optics, 82 empty bands): 26 min on 16 vCPUs (Intel Xeon).", "r²SCAN single point with independent-particle optics (6 atoms, 72 k-points, 4,608-point k-mesh for the optics, 41 empty bands): 41 s on 16 vCPUs (AMD EPYC).", "r²SCAN single point with independent-particle optics (6 atoms, 72 k-points, 41 empty bands, k·p interpolation between the k-points): 4.5 min on 4 vCPUs (Intel Xeon).", "Together these used 7.7 vCPU-hours."]}}